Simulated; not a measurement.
{"material": "amorphous Al₀.₅Y₀.₅O₁.₀₉N₀.₂₇ on 4H-SiC", "family": "amorphous insulators on GaN and silicon carbide", "design": {"channel": "4H-SiC", "host": "Al", "guest": "Y", "share": 0.5, "nitrogen": 0.2}, "what": "one periodic stack of amorphous Al₀.₅Y₀.₅O₁.₀₉N₀.₂₇ and 4H-SiC(0001), with two interfaces", "formula": "Al22Y22C120H24N14O57Si120", "method": "Quenched from the melt with the learned potential PET-MAD, and partly relaxed in r²SCAN with the channel's inner planes held. The barriers use this stack's line-up, HSE06 edges for the channel, and dielectric-dependent PBE0 edges for the vibrating glass. The channel is two mirrored halves, whose backs are capped with hydrogen and face each other across a gap.", "check_against_measurements": {"summary": "Barriers for holes were compared with 18 photoemission values from three groups, mostly of simple oxides on GaN. A change of insulator within one group's values was 0.63 eV off, against 1.03 eV for predicting no change, but among the metal oxides alone it was hardly better than predicting no change. Barriers for electrons failed the same check (1.6 eV off, no better than no change), and oxynitrides, the interface's own dipole and the other properties are unchecked.", "properties": {"barrier for holes": {"bar": "missed, with an error in a change of 0.63 eV, where 0.5 was allowed and predicting no change gives 1.03", "least_change_taken_as_resolved": "0.65 eV"}}, "failed": {"barrier for electrons": "an error in a change of 1.63 eV, against a bar of 0.50 and 1.60 for predicting no change"}}, "known_limit": "Against 12 measured cases on GaN and SiC, ten of this method's conduction edges were within about 0.8 eV, as often high as low. MgO's was about 3 eV too low, and that of an oxide of Al and Ti 1.5 eV too high. So a change in the barrier for electrons between insulators was no better than predicting none.", "caveats": ["By our own rule, a cell is partly crystallised if its cations' strongest Bragg peak is over half a perfect crystal's. Glassy ones have 0.15 to 0.4 of it, and some lie between.", "The hybrid's gaps of these glasses can miss those of real films by about 2 eV either way. Silica's is 9.9 eV against a measured 8.9 (Afanas'ev and Stesmans, 2000), and MgO's barriers on GaN are 2.3 eV for holes and 0.1 for electrons, against a measured 1.2 and 2.8 (Supardan and colleagues, 2019)."], "against_photoemission": "This very pair wasn't compared. In the check's Al₂O₃ on 4H-SiC, the insulator's conduction edge over the channel's valence edge is 0.82 eV below one group's measured value, and the barrier for holes is 0.71 eV above one group's measured value. In the check's Al₂Hf₂O₇ on 4H-SiC, the insulator's conduction edge over the channel's valence edge is 0.24 eV below one group's measured value, and the barrier for holes is 1.01 eV above one group's measured value. Nitrogen moves the valence edge, and this design may miss by another amount.", "quench_ps": 13.8, "partly_crystallised": false, "strongest_bragg_peak_of_the_cations": 0.222, "barriers_ev": {"electrons": 0.737, "holes": 1.018}, "r2scan_gap_at_one_k_point_ev": 2.674, "largest_force_left_ev_angstrom": 0.105, "structure_from_learned_potential": {"lattice_angstrom": [[9.228, 5.328, 0.0], [-9.228, 5.328, 0.0], [0.0, 0.0, 45.42]], "sites_fractional": [["Si", 0.0055, 0.5038, 0.6041], ["Si", 0.1701, 0.8373, 0.6033], ["Si", 0.0005, 0.9972, 0.6041], ["Si", 0.1705, 0.3371, 0.6024], ["Si", 0.3321, 0.6672, 0.6046], ["Si", 0.3355, 0.171, 0.6021], ["Si", 0.5027, 0.5035, 0.6028], ["Si", 0.6667, 0.8363, 0.6011], ["Si", 0.4983, 0.0028, 0.6029], ["Si", 0.6679, 0.3374, 0.6045], ["Si", 0.8358, 0.6679, 0.6018], ["Si", 0.8326, 0.1692, 0.6036], ["C", 0.1688, 0.6706, 0.5898], ["C", 0.3337, 0.003, 0.5889], ["C", 0.1661, 0.1671, 0.5899], ["C", 0.3365, 0.5034, 0.5894], ["C", 0.4985, 0.8352, 0.5899], ["C", 0.502, 0.3373, 0.5895], ["C", 0.6686, 0.6688, 0.5888], ["C", 0.8357, 0.0029, 0.5898], ["C", 0.6663, 0.169, 0.59], ["C", 0.8365, 0.5014, 0.59], ["C", 0.0024, 0.8339, 0.5894], ["C", 0.0013, 0.335, 0.5898], ["Si", 0.1669, 0.6673, 0.5481], ["Si", 0.3333, 0.0003, 0.5476], ["Si", 0.1662, 0.1666, 0.548], ["Si", 0.3339, 0.5007, 0.5478], ["Si", 0.4991, 0.8335, 0.5479], ["Si", 0.5004, 0.3341, 0.5479], ["Si", 0.6667, 0.6666, 0.5474], ["Si", 0.8341, 0.0009, 0.5479], ["Si", 0.6666, 0.1672, 0.5482], ["Si", 0.8341, 0.5, 0.5481], ["Si", 0.0006, 0.8334, 0.5477], ["Si", 0.9999, 0.3336, 0.548], ["C", 0.1667, 0.5, 0.5342], ["C", 0.3333, 0.8333, 0.5342], ["C", 0.1667, 1.0, 0.5342], ["C", 0.3333, 0.3333, 0.5342], ["C", 0.5, 0.6667, 0.5342], ["C", 0.5, 0.1667, 0.5342], ["C", 0.6667, 0.5, 0.5342], ["C", 0.8333, 0.8333, 0.5342], ["C", 0.6667, 1.0, 0.5342], ["C", 0.8333, 0.3333, 0.5342], ["C", 0.0, 0.6667, 0.5342], ["C", 0.0, 0.1667, 0.5342], ["Si", 0.1667, 0.5, 0.4925], ["Si", 0.3333, 0.8333, 0.4925], ["Si", 0.1667, 1.0, 0.4925], ["Si", 0.3333, 0.3333, 0.4925], ["Si", 0.5, 0.6667, 0.4925], ["Si", 0.5, 0.1667, 0.4925], ["Si", 0.6667, 0.5, 0.4925], ["Si", 0.8333, 0.8333, 0.4925], ["Si", 0.6667, 1.0, 0.4925], ["Si", 0.8333, 0.3333, 0.4925], ["Si", 0.0, 0.6667, 0.4925], ["Si", 0.0, 0.1667, 0.4925], ["C", 0.1667, 0.6667, 0.4786], ["C", 0.3333, 0.0, 0.4786], ["C", 0.1667, 0.1667, 0.4786], ["C", 0.3333, 0.5, 0.4786], ["C", 0.5, 0.8333, 0.4786], ["C", 0.5, 0.3333, 0.4786], ["C", 0.6667, 0.6667, 0.4786], ["C", 0.8333, 0.0, 0.4786], ["C", 0.6667, 0.1667, 0.4786], ["C", 0.8333, 0.5, 0.4786], ["C", 0.0, 0.8333, 0.4786], ["C", 0.0, 0.3333, 0.4786], ["Si", 0.1667, 0.6667, 0.437], ["Si", 0.3333, 0.0, 0.437], ["Si", 0.1667, 0.1667, 0.437], ["Si", 0.3333, 0.5, 0.437], ["Si", 0.5, 0.8333, 0.437], ["Si", 0.5, 0.3333, 0.437], ["Si", 0.6667, 0.6667, 0.437], ["Si", 0.8333, 0.0, 0.437], ["Si", 0.6667, 0.1667, 0.437], ["Si", 0.8333, 0.5, 0.437], ["Si", 0.0, 0.8333, 0.437], ["Si", 0.0, 0.3333, 0.437], ["C", 1.0, 0.5, 0.4233], ["C", 0.1667, 0.8333, 0.4233], ["C", 0.0, 0.0, 0.4233], ["C", 0.1667, 0.3333, 0.4233], ["C", 0.3333, 0.6667, 0.4233], ["C", 0.3333, 0.1667, 0.4233], ["C", 0.5, 0.5, 0.4233], ["C", 0.6667, 0.8333, 0.4233], ["C", 0.5, 1.0, 0.4233], ["C", 0.6667, 0.3333, 0.4233], ["C", 0.8333, 0.6667, 0.4233], ["C", 0.8333, 0.1667, 0.4233], ["Si", 1.0, 0.5, 0.3816], ["Si", 0.1667, 0.8333, 0.3816], ["Si", 0.0, 0.0, 0.3816], ["Si", 0.1667, 0.3333, 0.3816], ["Si", 0.3333, 0.6667, 0.3816], ["Si", 0.3333, 0.1667, 0.3816], ["Si", 0.5, 0.5, 0.3816], ["Si", 0.6667, 0.8333, 0.3816], ["Si", 0.5, 1.0, 0.3816], ["Si", 0.6667, 0.3333, 0.3816], ["Si", 0.8333, 0.6667, 0.3816], ["Si", 0.8333, 0.1667, 0.3816], ["C", 0.1667, 0.6667, 0.3677], ["C", 0.3333, 0.0, 0.3677], ["C", 0.1667, 0.1667, 0.3677], ["C", 0.3333, 0.5, 0.3677], ["C", 0.5, 0.8333, 0.3677], ["C", 0.5, 0.3333, 0.3677], ["C", 0.6667, 0.6667, 0.3677], ["C", 0.8333, 0.0, 0.3677], ["C", 0.6667, 0.1667, 0.3677], ["C", 0.8333, 0.5, 0.3677], ["C", 0.0, 0.8333, 0.3677], ["C", 0.0, 0.3333, 0.3677], ["H", 0.1667, 0.6667, 0.3442], ["H", 0.3333, 0.0, 0.3442], ["H", 0.1667, 0.1667, 0.3442], ["H", 0.3333, 0.5, 0.3442], ["H", 0.5, 0.8333, 0.3442], ["H", 0.5, 0.3333, 0.3442], ["H", 0.6667, 0.6667, 0.3442], ["H", 0.8333, 0.0, 0.3442], ["H", 0.6667, 0.1667, 0.3442], ["H", 0.8333, 0.5, 0.3442], ["H", 0.0, 0.8333, 0.3442], ["H", 0.0, 0.3333, 0.3442], ["Si", 0.9964, 0.5021, 0.0031], ["Si", 0.1665, 0.8342, 0.0023], ["Si", 0.9965, 0.0007, 0.998], ["Si", 0.1637, 0.3341, 0.0002], ["Si", 0.3296, 0.6696, 0.9975], ["Si", 0.3337, 0.1716, 0.9986], ["Si", 0.4954, 0.4998, 0.9994], ["Si", 0.6613, 0.8361, 0.0008], ["Si", 0.4982, 0.0006, 0.9988], ["Si", 0.6723, 0.3402, 0.0002], ["Si", 0.8308, 0.6684, 0.9998], ["Si", 0.831, 0.165, 0.0006], ["C", 0.1658, 0.6677, 0.0148], ["C", 0.3348, 0.0048, 0.0134], ["C", 0.165, 0.1676, 0.0133], ["C", 0.3308, 0.502, 0.0131], ["C", 0.4947, 0.8343, 0.0136], ["C", 0.501, 0.336, 0.013], ["C", 0.6627, 0.6676, 0.0128], ["C", 0.8316, 0.9997, 0.014], ["C", 0.6653, 0.1678, 0.013], ["C", 0.8324, 0.5048, 0.0153], ["C", 0.9975, 0.8351, 0.0134], ["C", 0.9967, 0.3324, 0.0142], ["Si", 0.1672, 0.6671, 0.0559], ["Si", 0.3343, 0.0015, 0.0553], ["Si", 0.1665, 0.1667, 0.055], ["Si", 0.3331, 0.5005, 0.055], ["Si", 0.4984, 0.8333, 0.0552], ["Si", 0.4997, 0.3336, 0.0551], ["Si", 0.6657, 0.6665, 0.0551], ["Si", 0.8336, 0.0, 0.0555], ["Si", 0.6662, 0.1664, 0.0552], ["Si", 0.833, 0.5011, 0.0562], ["Si", 0.9993, 0.8339, 0.0553], ["Si", 0.9995, 0.3326, 0.0558], ["C", 0.1667, 0.5, 0.0692], ["C", 0.3333, 0.8333, 0.0692], ["C", 0.1667, 1.0, 0.0692], ["C", 0.3333, 0.3333, 0.0692], ["C", 0.5, 0.6667, 0.0692], ["C", 0.5, 0.1667, 0.0692], ["C", 0.6667, 0.5, 0.0692], ["C", 0.8333, 0.8333, 0.0692], ["C", 0.6667, 1.0, 0.0692], ["C", 0.8333, 0.3333, 0.0692], ["C", 0.0, 0.6667, 0.0692], ["C", 0.0, 0.1667, 0.0692], ["Si", 0.1667, 0.5, 0.1109], ["Si", 0.3333, 0.8333, 0.1109], ["Si", 0.1667, 1.0, 0.1109], ["Si", 0.3333, 0.3333, 0.1109], ["Si", 0.5, 0.6667, 0.1109], ["Si", 0.5, 0.1667, 0.1109], ["Si", 0.6667, 0.5, 0.1109], ["Si", 0.8333, 0.8333, 0.1109], ["Si", 0.6667, 1.0, 0.1109], ["Si", 0.8333, 0.3333, 0.1109], ["Si", 0.0, 0.6667, 0.1109], ["Si", 0.0, 0.1667, 0.1109], ["C", 0.1667, 0.6667, 0.1248], ["C", 0.3333, 0.0, 0.1248], ["C", 0.1667, 0.1667, 0.1248], ["C", 0.3333, 0.5, 0.1248], ["C", 0.5, 0.8333, 0.1248], ["C", 0.5, 0.3333, 0.1248], ["C", 0.6667, 0.6667, 0.1248], ["C", 0.8333, 0.0, 0.1248], ["C", 0.6667, 0.1667, 0.1248], ["C", 0.8333, 0.5, 0.1248], ["C", 0.0, 0.8333, 0.1248], ["C", 0.0, 0.3333, 0.1248], ["Si", 0.1667, 0.6667, 0.1663], ["Si", 0.3333, 0.0, 0.1663], ["Si", 0.1667, 0.1667, 0.1663], ["Si", 0.3333, 0.5, 0.1663], ["Si", 0.5, 0.8333, 0.1663], ["Si", 0.5, 0.3333, 0.1663], ["Si", 0.6667, 0.6667, 0.1663], ["Si", 0.8333, 0.0, 0.1663], ["Si", 0.6667, 0.1667, 0.1663], ["Si", 0.8333, 0.5, 0.1663], ["Si", 0.0, 0.8333, 0.1663], ["Si", 0.0, 0.3333, 0.1663], ["C", 1.0, 0.5, 0.18], ["C", 0.1667, 0.8333, 0.18], ["C", 0.0, 0.0, 0.18], ["C", 0.1667, 0.3333, 0.18], ["C", 0.3333, 0.6667, 0.18], ["C", 0.3333, 0.1667, 0.18], ["C", 0.5, 0.5, 0.18], ["C", 0.6667, 0.8333, 0.18], ["C", 0.5, 1.0, 0.18], ["C", 0.6667, 0.3333, 0.18], ["C", 0.8333, 0.6667, 0.18], ["C", 0.8333, 0.1667, 0.18], ["Si", 1.0, 0.5, 0.2217], ["Si", 0.1667, 0.8333, 0.2217], ["Si", 0.0, 0.0, 0.2217], ["Si", 0.1667, 0.3333, 0.2217], ["Si", 0.3333, 0.6667, 0.2217], ["Si", 0.3333, 0.1667, 0.2217], ["Si", 0.5, 0.5, 0.2217], ["Si", 0.6667, 0.8333, 0.2217], ["Si", 0.5, 1.0, 0.2217], ["Si", 0.6667, 0.3333, 0.2217], ["Si", 0.8333, 0.6667, 0.2217], ["Si", 0.8333, 0.1667, 0.2217], ["C", 0.1667, 0.6667, 0.2356], ["C", 0.3333, 0.0, 0.2356], ["C", 0.1667, 0.1667, 0.2356], ["C", 0.3333, 0.5, 0.2356], ["C", 0.5, 0.8333, 0.2356], ["C", 0.5, 0.3333, 0.2356], ["C", 0.6667, 0.6667, 0.2356], ["C", 0.8333, 0.0, 0.2356], ["C", 0.6667, 0.1667, 0.2356], ["C", 0.8333, 0.5, 0.2356], ["C", 0.0, 0.8333, 0.2356], ["C", 0.0, 0.3333, 0.2356], ["H", 0.1667, 0.6667, 0.2592], ["H", 0.3333, 0.0, 0.2592], ["H", 0.1667, 0.1667, 0.2592], ["H", 0.3333, 0.5, 0.2592], ["H", 0.5, 0.8333, 0.2592], ["H", 0.5, 0.3333, 0.2592], ["H", 0.6667, 0.6667, 0.2592], ["H", 0.8333, 0.0, 0.2592], ["H", 0.6667, 0.1667, 0.2592], ["H", 0.8333, 0.5, 0.2592], ["H", 0.0, 0.8333, 0.2592], ["H", 0.0, 0.3333, 0.2592], ["O", 0.8263, 0.1663, 0.64], ["N", 0.3244, 0.0547, 0.695], ["O", 0.7559, 0.4079, 0.7482], ["O", 0.835, 0.0303, 0.6969], ["O", 0.1759, 0.8484, 0.9665], ["N", 0.5435, 0.6389, 0.8872], ["Y", 0.6372, 0.9741, 0.6713], ["Al", 0.6707, 0.003, 0.9425], ["N", 0.0117, 0.9068, 0.7162], ["Al", 0.6753, 0.6812, 0.6528], ["O", 0.193, 0.172, 0.7493], ["N", 0.0055, 0.0105, 0.9596], ["Al", 0.2446, 0.6503, 0.8376], ["O", 0.0722, 0.5294, 0.7429], ["N", 0.3093, 0.6655, 0.96], ["N", 0.9949, 0.9391, 0.7874], ["O", 0.4393, 0.8478, 0.8903], ["Al", 0.0499, 0.3799, 0.8881], ["O", 0.7113, 0.8113, 0.7452], ["Y", 0.9799, 0.9477, 0.8974], ["Y", 0.6569, 0.6811, 0.9334], ["O", 0.2858, 0.1047, 0.8064], ["O", 0.5216, 0.5186, 0.6399], ["Al", 0.1466, 0.5007, 0.9498], ["Y", 0.0236, 0.3529, 0.8231], ["Al", 0.1893, 0.0816, 0.7156], ["O", 0.5095, 0.0018, 0.9617], ["Y", 0.5183, 0.9196, 0.8213], ["O", 0.6622, 0.8261, 0.6374], ["N", 0.2045, 0.4878, 0.8618], ["Al", 0.367, 0.4814, 0.8771], ["O", 0.8436, 0.71, 0.9018], ["O", 0.1094, 0.0048, 0.8574], ["Y", 0.4953, 0.0482, 0.7244], ["O", 0.84, 0.6899, 0.8268], ["O", 0.3421, 0.1699, 0.6384], ["O", 0.2893, 0.8406, 0.8374], ["N", 0.4047, 0.6823, 0.8125], ["O", 0.9146, 0.5792, 0.6969], ["Y", 0.1622, 0.3831, 0.7275], ["Y", 0.5421, 0.2266, 0.9314], ["Al", 0.1902, 0.4978, 0.6611], ["O", 0.4827, 0.4895, 0.9623], ["Y", 0.6886, 0.5589, 0.8668], ["O", 0.6681, 0.4275, 0.907], ["Y", 0.2826, 0.806, 0.9272], ["O", 0.5228, 0.4396, 0.7164], ["Al", 0.5163, 0.0371, 0.8842], ["O", 0.497, 0.853, 0.7074], ["O", 0.8025, 0.2727, 0.8071], ["O", 0.1425, 0.9091, 0.9162], ["O", 0.4811, 0.0003, 0.6395], ["O", 0.0812, 0.522, 0.915], ["Al", 0.8277, 0.8829, 0.7149], ["Y", 0.8681, 0.5368, 0.9312], ["O", 0.9189, 0.6778, 0.761], ["O", 0.6836, 0.3997, 0.8368], ["Y", 0.3433, 0.1699, 0.8557], ["Al", 0.7273, 0.2663, 0.8425], ["O", 0.6973, 0.3571, 0.9648], ["Al", 0.9205, 0.5485, 0.7348], ["O", 0.9997, 0.9845, 0.64], ["Y", 0.9995, 0.7824, 0.674], ["O", 0.7204, 0.7365, 0.6888], ["N", 0.8815, 0.2963, 0.8651], ["O", 0.8275, 0.6748, 0.6385], ["O", 0.3223, 0.511, 0.6898], ["Al", 0.9956, 0.169, 0.9453], ["O", 0.1621, 0.2898, 0.7993], ["Y", 0.4015, 0.3426, 0.6763], ["O", 0.0214, 0.5054, 0.64], ["Y", 0.2464, 0.6899, 0.7731], ["O", 0.599, 0.5099, 0.7791], ["N", 0.989, 0.1873, 0.9054], ["O", 0.3979, 0.0953, 0.8954], ["Y", 0.5069, 0.6557, 0.7207], ["N", 0.3285, 0.1753, 0.9598], ["O", 0.5489, 0.114, 0.8481], ["Al", 0.0394, 0.8643, 0.7547], ["O", 0.3385, 0.5501, 0.7548], ["O", 0.7286, 0.9069, 0.9138], ["O", 0.0392, 0.3738, 0.6858], ["O", 0.1813, 0.3473, 0.6387], ["O", 0.8311, 0.1473, 0.9635], ["Y", 0.0797, 0.844, 0.825], ["N", 0.6617, 0.1149, 0.9113], ["Al", 0.1651, 0.9958, 0.9501], ["Y", 0.8281, 0.3656, 0.6727], ["O", 0.6536, 0.8463, 0.9649], ["O", 0.1825, 0.8582, 0.6402], ["O", 0.6604, 0.1675, 0.6934], ["O", 0.3273, 0.355, 0.9067], ["O", 0.1865, 0.2214, 0.695], ["Al", 0.8086, 0.127, 0.8874], ["O", 0.4218, 0.4024, 0.8475], ["O", 0.4677, 0.9634, 0.7781], ["O", 0.4715, 0.2019, 0.7558], ["O", 0.8211, 0.6615, 0.9637], ["N", 0.1564, 0.3372, 0.9609], ["Al", 0.5941, 0.825, 0.8848], ["O", 0.3177, 0.6522, 0.64], ["N", 0.0795, 0.5848, 0.8111], ["O", 0.9958, 0.4985, 0.9672], ["O", 0.2181, 0.8972, 0.7609], ["Al", 0.1428, 0.1264, 0.7865], ["Y", 0.0039, 0.159, 0.6666], ["Al", 0.3223, 0.3399, 0.9447], ["O", 0.6714, 0.3471, 0.6399], ["Al", 0.3662, 0.054, 0.7786], ["O", 0.6985, 0.9688, 0.8592], ["Y", 0.7651, 0.7603, 0.7875], ["Al", 0.5819, 0.3901, 0.7485], ["Y", 0.3921, 0.4737, 0.8014], ["Y", 0.8231, 0.4888, 0.7978], ["Al", 0.3378, 0.0187, 0.6568]]}, "structure_after_r2scan": {"lattice_angstrom": [[9.228, 5.328, 0.0], [-9.228, 5.328, 0.0], [0.0, 0.0, 45.42]], "sites_fractional": [["Si", 0.005, 0.5009, 0.6043], ["Si", 0.1697, 0.8344, 0.6029], ["Si", 0.0008, 0.9948, 0.6038], ["Si", 0.1703, 0.334, 0.6025], ["Si", 0.3313, 0.664, 0.6048], ["Si", 0.3352, 0.1681, 0.6023], ["Si", 0.5025, 0.5014, 0.6027], ["Si", 0.6672, 0.8338, 0.6013], ["Si", 0.4984, 0.0003, 0.603], ["Si", 0.6674, 0.335, 0.6048], ["Si", 0.8366, 0.6661, 0.602], ["Si", 0.8318, 0.1662, 0.6037], ["C", 0.1684, 0.6677, 0.5897], ["C", 0.334, 0.001, 0.5889], ["C", 0.1666, 0.1652, 0.5898], ["C", 0.336, 0.501, 0.5894], ["C", 0.4986, 0.8327, 0.5902], ["C", 0.5015, 0.335, 0.5896], ["C", 0.669, 0.6669, 0.5888], ["C", 0.8354, 0.0007, 0.5898], ["C", 0.6661, 0.167, 0.5901], ["C", 0.8363, 0.4993, 0.5902], ["C", 0.0023, 0.8317, 0.5891], ["C", 0.0011, 0.3325, 0.59], ["Si", 0.1668, 0.6668, 0.5482], ["Si", 0.3334, 0.0, 0.5476], ["Si", 0.1663, 0.1662, 0.548], ["Si", 0.3339, 0.5003, 0.5479], ["Si", 0.499, 0.833, 0.5482], ["Si", 0.5003, 0.3336, 0.548], ["Si", 0.6669, 0.6663, 0.5475], ["Si", 0.834, 0.0006, 0.548], ["Si", 0.6665, 0.1668, 0.5483], ["Si", 0.8341, 0.4996, 0.5483], ["Si", 0.0005, 0.8329, 0.5477], ["Si", 0.9998, 0.3331, 0.5482], ["C", 0.1667, 0.5, 0.5342], ["C", 0.3333, 0.8333, 0.5342], ["C", 0.1667, 1.0, 0.5342], ["C", 0.3333, 0.3333, 0.5342], ["C", 0.5, 0.6667, 0.5342], ["C", 0.5, 0.1667, 0.5342], ["C", 0.6667, 0.5, 0.5342], ["C", 0.8333, 0.8333, 0.5342], ["C", 0.6667, 1.0, 0.5342], ["C", 0.8333, 0.3333, 0.5342], ["C", 0.0, 0.6667, 0.5342], ["C", 0.0, 0.1667, 0.5342], ["Si", 0.1667, 0.5, 0.4925], ["Si", 0.3333, 0.8333, 0.4925], ["Si", 0.1667, 1.0, 0.4925], ["Si", 0.3333, 0.3333, 0.4925], ["Si", 0.5, 0.6667, 0.4925], ["Si", 0.5, 0.1667, 0.4925], ["Si", 0.6667, 0.5, 0.4925], ["Si", 0.8333, 0.8333, 0.4925], ["Si", 0.6667, 1.0, 0.4925], ["Si", 0.8333, 0.3333, 0.4925], ["Si", 0.0, 0.6667, 0.4925], ["Si", 0.0, 0.1667, 0.4925], ["C", 0.1667, 0.6667, 0.4786], ["C", 0.3333, 0.0, 0.4786], ["C", 0.1667, 0.1667, 0.4786], ["C", 0.3333, 0.5, 0.4786], ["C", 0.5, 0.8333, 0.4786], ["C", 0.5, 0.3333, 0.4786], ["C", 0.6667, 0.6667, 0.4786], ["C", 0.8333, 0.0, 0.4786], ["C", 0.6667, 0.1667, 0.4786], ["C", 0.8333, 0.5, 0.4786], ["C", 0.0, 0.8333, 0.4786], ["C", 0.0, 0.3333, 0.4786], ["Si", 0.1667, 0.6667, 0.437], ["Si", 0.3333, 0.0, 0.437], ["Si", 0.1667, 0.1667, 0.437], ["Si", 0.3333, 0.5, 0.437], ["Si", 0.5, 0.8333, 0.437], ["Si", 0.5, 0.3333, 0.437], ["Si", 0.6667, 0.6667, 0.437], ["Si", 0.8333, 0.0, 0.437], ["Si", 0.6667, 0.1667, 0.437], ["Si", 0.8333, 0.5, 0.437], ["Si", 0.0, 0.8333, 0.437], ["Si", 0.0, 0.3333, 0.437], ["C", 1.0, 0.5, 0.4233], ["C", 0.1667, 0.8333, 0.4233], ["C", 0.0, 0.0, 0.4233], ["C", 0.1667, 0.3333, 0.4233], ["C", 0.3333, 0.6667, 0.4233], ["C", 0.3333, 0.1667, 0.4233], ["C", 0.5, 0.5, 0.4233], ["C", 0.6667, 0.8333, 0.4233], ["C", 0.5, 1.0, 0.4233], ["C", 0.6667, 0.3333, 0.4233], ["C", 0.8333, 0.6667, 0.4233], ["C", 0.8333, 0.1667, 0.4233], ["Si", 1.0, 0.5, 0.3816], ["Si", 0.1667, 0.8333, 0.3816], ["Si", 0.0, 0.0, 0.3816], ["Si", 0.1667, 0.3333, 0.3816], ["Si", 0.3333, 0.6667, 0.3816], ["Si", 0.3333, 0.1667, 0.3816], ["Si", 0.5, 0.5, 0.3816], ["Si", 0.6667, 0.8333, 0.3816], ["Si", 0.5, 1.0, 0.3816], ["Si", 0.6667, 0.3333, 0.3816], ["Si", 0.8333, 0.6667, 0.3816], ["Si", 0.8333, 0.1667, 0.3816], ["C", 0.1667, 0.6667, 0.3677], ["C", 0.3333, 0.0, 0.3677], ["C", 0.1667, 0.1667, 0.3677], ["C", 0.3333, 0.5, 0.3677], ["C", 0.5, 0.8333, 0.3677], ["C", 0.5, 0.3333, 0.3677], ["C", 0.6667, 0.6667, 0.3677], ["C", 0.8333, 0.0, 0.3677], ["C", 0.6667, 0.1667, 0.3677], ["C", 0.8333, 0.5, 0.3677], ["C", 0.0, 0.8333, 0.3677], ["C", 0.0, 0.3333, 0.3677], ["H", 0.1667, 0.6667, 0.3442], ["H", 0.3333, 0.0, 0.3442], ["H", 0.1667, 0.1667, 0.3442], ["H", 0.3333, 0.5, 0.3442], ["H", 0.5, 0.8333, 0.3442], ["H", 0.5, 0.3333, 0.3442], ["H", 0.6667, 0.6667, 0.3442], ["H", 0.8333, 0.0, 0.3442], ["H", 0.6667, 0.1667, 0.3442], ["H", 0.8333, 0.5, 0.3442], ["H", 0.0, 0.8333, 0.3442], ["H", 0.0, 0.3333, 0.3442], ["Si", 0.997, 0.5006, 0.0028], ["Si", 0.1663, 0.8323, 0.0027], ["Si", 0.9965, 0.9986, 0.9986], ["Si", 0.1638, 0.3322, 0.0001], ["Si", 0.3292, 0.667, 0.9972], ["Si", 0.3337, 0.1684, 0.9989], ["Si", 0.4957, 0.4971, 0.9995], ["Si", 0.6618, 0.8333, 0.0008], ["Si", 0.4981, 0.9978, 0.9992], ["Si", 0.6721, 0.3372, 1.0], ["Si", 0.8313, 0.6655, 0.9996], ["Si", 0.8308, 0.1626, 0.0006], ["C", 0.166, 0.6661, 0.0149], ["C", 0.3351, 0.0024, 0.0138], ["C", 0.1653, 0.1662, 0.0135], ["C", 0.3312, 0.5002, 0.0129], ["C", 0.4952, 0.8318, 0.0136], ["C", 0.5014, 0.3338, 0.0131], ["C", 0.6631, 0.6654, 0.0127], ["C", 0.8312, 0.9977, 0.0142], ["C", 0.6654, 0.1655, 0.013], ["C", 0.8324, 0.502, 0.0151], ["C", 0.9973, 0.8327, 0.0136], ["C", 0.9967, 0.3307, 0.014], ["Si", 0.1672, 0.6667, 0.0558], ["Si", 0.3344, 0.0011, 0.0554], ["Si", 0.1665, 0.1666, 0.055], ["Si", 0.333, 0.5003, 0.0549], ["Si", 0.4982, 0.8326, 0.0551], ["Si", 0.4999, 0.3332, 0.055], ["Si", 0.6657, 0.6661, 0.055], ["Si", 0.8334, 0.9996, 0.0555], ["Si", 0.6662, 0.1661, 0.0551], ["Si", 0.8331, 0.5007, 0.056], ["Si", 0.999, 0.8332, 0.0553], ["Si", 0.9994, 0.3321, 0.0556], ["C", 0.1667, 0.5, 0.0692], ["C", 0.3333, 0.8333, 0.0692], ["C", 0.1667, 1.0, 0.0692], ["C", 0.3333, 0.3333, 0.0692], ["C", 0.5, 0.6667, 0.0692], ["C", 0.5, 0.1667, 0.0692], ["C", 0.6667, 0.5, 0.0692], ["C", 0.8333, 0.8333, 0.0692], ["C", 0.6667, 1.0, 0.0692], ["C", 0.8333, 0.3333, 0.0692], ["C", 0.0, 0.6667, 0.0692], ["C", 0.0, 0.1667, 0.0692], ["Si", 0.1667, 0.5, 0.1109], ["Si", 0.3333, 0.8333, 0.1109], ["Si", 0.1667, 1.0, 0.1109], ["Si", 0.3333, 0.3333, 0.1109], ["Si", 0.5, 0.6667, 0.1109], ["Si", 0.5, 0.1667, 0.1109], ["Si", 0.6667, 0.5, 0.1109], ["Si", 0.8333, 0.8333, 0.1109], ["Si", 0.6667, 1.0, 0.1109], ["Si", 0.8333, 0.3333, 0.1109], ["Si", 0.0, 0.6667, 0.1109], ["Si", 0.0, 0.1667, 0.1109], ["C", 0.1667, 0.6667, 0.1248], ["C", 0.3333, 0.0, 0.1248], ["C", 0.1667, 0.1667, 0.1248], ["C", 0.3333, 0.5, 0.1248], ["C", 0.5, 0.8333, 0.1248], ["C", 0.5, 0.3333, 0.1248], ["C", 0.6667, 0.6667, 0.1248], ["C", 0.8333, 0.0, 0.1248], ["C", 0.6667, 0.1667, 0.1248], ["C", 0.8333, 0.5, 0.1248], ["C", 0.0, 0.8333, 0.1248], ["C", 0.0, 0.3333, 0.1248], ["Si", 0.1667, 0.6667, 0.1663], ["Si", 0.3333, 0.0, 0.1663], ["Si", 0.1667, 0.1667, 0.1663], ["Si", 0.3333, 0.5, 0.1663], ["Si", 0.5, 0.8333, 0.1663], ["Si", 0.5, 0.3333, 0.1663], ["Si", 0.6667, 0.6667, 0.1663], ["Si", 0.8333, 0.0, 0.1663], ["Si", 0.6667, 0.1667, 0.1663], ["Si", 0.8333, 0.5, 0.1663], ["Si", 0.0, 0.8333, 0.1663], ["Si", 0.0, 0.3333, 0.1663], ["C", 1.0, 0.5, 0.18], ["C", 0.1667, 0.8333, 0.18], ["C", 0.0, 0.0, 0.18], ["C", 0.1667, 0.3333, 0.18], ["C", 0.3333, 0.6667, 0.18], ["C", 0.3333, 0.1667, 0.18], ["C", 0.5, 0.5, 0.18], ["C", 0.6667, 0.8333, 0.18], ["C", 0.5, 1.0, 0.18], ["C", 0.6667, 0.3333, 0.18], ["C", 0.8333, 0.6667, 0.18], ["C", 0.8333, 0.1667, 0.18], ["Si", 1.0, 0.5, 0.2217], ["Si", 0.1667, 0.8333, 0.2217], ["Si", 0.0, 0.0, 0.2217], ["Si", 0.1667, 0.3333, 0.2217], ["Si", 0.3333, 0.6667, 0.2217], ["Si", 0.3333, 0.1667, 0.2217], ["Si", 0.5, 0.5, 0.2217], ["Si", 0.6667, 0.8333, 0.2217], ["Si", 0.5, 1.0, 0.2217], ["Si", 0.6667, 0.3333, 0.2217], ["Si", 0.8333, 0.6667, 0.2217], ["Si", 0.8333, 0.1667, 0.2217], ["C", 0.1667, 0.6667, 0.2356], ["C", 0.3333, 0.0, 0.2356], ["C", 0.1667, 0.1667, 0.2356], ["C", 0.3333, 0.5, 0.2356], ["C", 0.5, 0.8333, 0.2356], ["C", 0.5, 0.3333, 0.2356], ["C", 0.6667, 0.6667, 0.2356], ["C", 0.8333, 0.0, 0.2356], ["C", 0.6667, 0.1667, 0.2356], ["C", 0.8333, 0.5, 0.2356], ["C", 0.0, 0.8333, 0.2356], ["C", 0.0, 0.3333, 0.2356], ["H", 0.1667, 0.6667, 0.2592], ["H", 0.3333, 0.0, 0.2592], ["H", 0.1667, 0.1667, 0.2592], ["H", 0.3333, 0.5, 0.2592], ["H", 0.5, 0.8333, 0.2592], ["H", 0.5, 0.3333, 0.2592], ["H", 0.6667, 0.6667, 0.2592], ["H", 0.8333, 0.0, 0.2592], ["H", 0.6667, 0.1667, 0.2592], ["H", 0.8333, 0.5, 0.2592], ["H", 0.0, 0.8333, 0.2592], ["H", 0.0, 0.3333, 0.2592], ["O", 0.8244, 0.1612, 0.6402], ["N", 0.313, 0.0288, 0.6949], ["O", 0.7518, 0.391, 0.747], ["O", 0.8317, 0.0157, 0.6966], ["O", 0.1764, 0.848, 0.967], ["N", 0.5407, 0.6227, 0.8872], ["Y", 0.6327, 0.9622, 0.6714], ["Al", 0.6716, 0.9947, 0.9427], ["N", 0.0076, 0.8918, 0.7162], ["Al", 0.6767, 0.6762, 0.6525], ["O", 0.1884, 0.157, 0.749], ["N", 0.0039, 0.007, 0.9606], ["Al", 0.2389, 0.6266, 0.8373], ["O", 0.0668, 0.5096, 0.7432], ["N", 0.3089, 0.6635, 0.9595], ["N", 0.9922, 0.9204, 0.7871], ["O", 0.4384, 0.8336, 0.8904], ["Al", 0.0447, 0.3613, 0.8876], ["O", 0.7094, 0.7955, 0.7452], ["Y", 0.9749, 0.9331, 0.8965], ["Y", 0.6566, 0.6713, 0.9335], ["O", 0.2827, 0.0848, 0.8064], ["O", 0.5214, 0.5162, 0.6396], ["Al", 0.1464, 0.498, 0.9488], ["Y", 0.0174, 0.3292, 0.8226], ["Al", 0.1859, 0.0675, 0.7152], ["O", 0.5079, 0.9962, 0.9619], ["Y", 0.511, 0.8983, 0.8217], ["O", 0.6647, 0.822, 0.6375], ["N", 0.201, 0.4668, 0.8618], ["Al", 0.3645, 0.4632, 0.877], ["O", 0.8407, 0.6953, 0.9017], ["O", 0.1074, 0.9852, 0.8572], ["Y", 0.4884, 0.0308, 0.7242], ["O", 0.8385, 0.6719, 0.8265], ["O", 0.3411, 0.1642, 0.6387], ["O", 0.2821, 0.8167, 0.8373], ["N", 0.4008, 0.6613, 0.8128], ["O", 0.9169, 0.5682, 0.6968], ["Y", 0.1589, 0.3675, 0.7273], ["Y", 0.5409, 0.2176, 0.9312], ["Al", 0.1866, 0.4899, 0.661], ["O", 0.482, 0.484, 0.9625], ["Y", 0.6857, 0.5416, 0.8664], ["O", 0.6685, 0.4124, 0.9062], ["Y", 0.2968, 0.8212, 0.9286], ["O", 0.5159, 0.4225, 0.716], ["Al", 0.5175, 0.0227, 0.8842], ["O", 0.4946, 0.8389, 0.7077], ["O", 0.7976, 0.251, 0.8064], ["O", 0.1383, 0.9049, 0.9169], ["O", 0.481, 0.9954, 0.6395], ["O", 0.0675, 0.4977, 0.9143], ["Al", 0.8234, 0.8679, 0.7146], ["Y", 0.8677, 0.5276, 0.9308], ["O", 0.9176, 0.6603, 0.7608], ["O", 0.6843, 0.3831, 0.8365], ["Y", 0.3401, 0.1494, 0.8558], ["Al", 0.7231, 0.2465, 0.8418], ["O", 0.6954, 0.3503, 0.9645], ["Al", 0.9178, 0.532, 0.7344], ["O", 0.0007, 0.9817, 0.6396], ["Y", 0.0053, 0.7722, 0.6742], ["O", 0.711, 0.7209, 0.6891], ["N", 0.8768, 0.2758, 0.8645], ["O", 0.8301, 0.6726, 0.6387], ["O", 0.3184, 0.5004, 0.6898], ["Al", 0.9955, 0.1633, 0.9451], ["O", 0.1607, 0.269, 0.8002], ["Y", 0.3971, 0.3399, 0.6751], ["O", 0.0199, 0.5002, 0.6403], ["Y", 0.2417, 0.6697, 0.7733], ["O", 0.5965, 0.4923, 0.7784], ["N", 0.987, 0.1712, 0.9051], ["O", 0.3939, 0.0723, 0.8964], ["Y", 0.5044, 0.6415, 0.7211], ["N", 0.3279, 0.1698, 0.9602], ["O", 0.5431, 0.0965, 0.8482], ["Al", 0.037, 0.8468, 0.7543], ["O", 0.3345, 0.5314, 0.7549], ["O", 0.7262, 0.894, 0.9134], ["O", 0.0369, 0.3635, 0.6857], ["O", 0.1809, 0.3409, 0.6389], ["O", 0.8309, 0.1425, 0.9634], ["Y", 0.0765, 0.8247, 0.8247], ["N", 0.6607, 0.1028, 0.9115], ["Al", 0.1616, 0.9924, 0.9504], ["Y", 0.8241, 0.3531, 0.6725], ["O", 0.6536, 0.8402, 0.9649], ["O", 0.1821, 0.8524, 0.6395], ["O", 0.655, 0.1538, 0.6934], ["O", 0.3298, 0.3402, 0.9071], ["O", 0.184, 0.2075, 0.6946], ["Al", 0.8056, 0.11, 0.8874], ["O", 0.4215, 0.3839, 0.8479], ["O", 0.4645, 0.9459, 0.7787], ["O", 0.467, 0.1852, 0.7557], ["O", 0.8216, 0.6556, 0.9635], ["N", 0.1564, 0.3337, 0.9608], ["Al", 0.5905, 0.8084, 0.8847], ["O", 0.3152, 0.6461, 0.6403], ["N", 0.0747, 0.5609, 0.8109], ["O", 0.9988, 0.4987, 0.967], ["O", 0.2158, 0.8796, 0.7605], ["Al", 0.1407, 0.1077, 0.7861], ["Y", 0.0004, 0.1494, 0.6666], ["Al", 0.3224, 0.3337, 0.9451], ["O", 0.6698, 0.3428, 0.6402], ["Al", 0.3639, 0.036, 0.7786], ["O", 0.6935, 0.9524, 0.8593], ["Y", 0.7633, 0.7402, 0.787], ["Al", 0.5776, 0.3729, 0.7478], ["Y", 0.3893, 0.454, 0.8013], ["Y", 0.8216, 0.4687, 0.7972], ["Al", 0.3358, 0.011, 0.6563]]}, "definitions": "The barrier for holes is the channel's valence edge less the insulator's, and that for electrons is the insulator's conduction edge less the channel's. By our own rule, the glass's valence edge passes over one filled level for every 20 anions, which in oxides usually puts it 0.2 to 0.7 eV under the highest, and with nitrogen can put it further. Its conduction edge passes over up to as many empty levels that are spread over fewer than ten atoms.", "run_times": ["r²SCAN and HSE06 on the channel's crystal (8 atoms): 8 s on 16 vCPUs (Intel Xeon).", "melt, quench and vibrations of the glass with PET-MAD, 6 runs (109 atoms): 2,263 to 2,664 s each on 4 vCPUs (AMD EPYC).", "r²SCAN relaxation of the glass in the DFT code, 6 runs (109 atoms): 154 to 628 s each on 16 vCPUs (AMD EPYC, Intel Xeon).", "levels of the glass in the DFT code, once with HSE06 and twice with dielectric-dependent PBE0, 6 runs (109 atoms): 159 to 283 s each on 16 vCPUs (AMD EPYC).", "melt and quench of the insulator on the channel with PET-MAD, 10 runs (283 atoms): 1,010 to 1,632 s each on 16 vCPUs (AMD EPYC, Intel Xeon).", "r²SCAN relaxation of the stack in the DFT code, 10 runs (379 atoms): 180 to 387 s each on 16 vCPUs (AMD EPYC, Intel Xeon)."]}